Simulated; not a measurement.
{"formula": "Tl2TiBr2Cl4", "space_group": "C2/m", "property": "effective masses", "method": {"name": "r²SCAN+rVV10 without spin–orbit coupling or phonons, as the bare bands' conductivity masses, averaged over each edge's carriers at 300 K", "program": "The DFT code and BoltzTraP2 26.3.1", "known_error": "In our tests against HSE06 with spin–orbit coupling, r²SCAN's mean masses were 8% off for the electrons of 12 semiconductors and 13% off for the holes of nine, which were mostly too light."}, "notes": ["A carrier's mass is the harmonic mean over directions.", "The distance to the next band is the least at one k-point, among the states within 0.1 eV of the edge.", "Spin–orbit coupling on its heavy atoms can change the masses markedly.", "Coordinates of k are in the reciprocal axes of the conventional cell.", "The remaining notes are on the crystal's structure and ground state.", "The gap of a halide in r²SCAN+rVV10 is typically 25 to 35% too narrow, by our tests."], "structure": {"cell": {"a": 12.292, "b": 6.902, "c": 6.906, "beta": 124.3}, "sites": [["Tl", "4i", 0.2498, 0, 0.7565], ["Ti", "2a", 0, 0, 0], ["Br", "4i", 0.2488, 0, 0.2613], ["Cl", "8j", 0.0054, 0.2387, 0.7669]], "relaxed_in": "r²SCAN+rVV10", "starting_structure": "a calculated one from the Alexandria database"}, "values": {"electron_mass_mₑ": 2.2, "electron_masses_by_direction_mₑ": {"at 2° from the normal to the bc plane": 1.4, "along b": 2.9, "at 2° from c": 2.9}, "electron_density_of_states_mass_mₑ": 3.8, "effective_density_of_conduction_states_at_300_K_per_cm3": 1.9e+20, "conduction_bottom_at": "Γ", "distance_to_the_next_conduction_band_eV": 0.0, "hole_mass_mₑ": 1.2, "hole_masses_by_direction_mₑ": {"along b": 0.98, "along c": 1.1, "normal to the bc plane": 1.7}, "hole_density_of_states_mass_mₑ": 2.5, "effective_density_of_valence_states_at_300_K_per_cm3": 9.8e+19, "valence_top_at": "zone-boundary point k = (0.5, 0.5, −0.5)", "distance_to_the_next_valence_band_eV": 0.01}, "ground_state": {"method": "r²SCAN+rVV10", "program": "dft", "energy_above_hull_meV_per_atom": 2, "magnetic_order": "none"}, "notes_on_the_results": {"notes": ["Two bands meet at the conduction bottom, to within 5 meV."]}, "run_times": {"this_property": ["r²SCAN+rVV10 single point with band energies, 5 runs (9 atoms, 48 k-points): from 6 s (bands at 320 k-points) to 21 s (bands at 288 k-points) on 16 vCPUs, summing to 50 s.", "r²SCAN+rVV10 single point with band energies, 2 runs (9 atoms, 48 k-points): 6 s (bands at 1 k-point) and 13 s (bands at 8 k-points) on 4 vCPUs (Intel Xeon).", "BoltzTraP2, band interpolation and Boltzmann transport (9 atoms, 7 bands, 575 irreducible k-points): 24 s on 4 vCPUs (Intel Xeon).", "Together these used 16 vCPU-minutes."]}}